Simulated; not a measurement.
{"formula": "Cr5Se8", "space_group": "C2/m", "property": "surface energy and work function", "of": {"face": "(0 0 1)", "terminations": ["2 Se, with 3 Cr at 1.07 Å beneath it as cut", "2 Se, with 2 Cr at 1.08 Å beneath it as cut"]}, "method": {"name": "r²SCAN on a slab", "program": "dft", "known_error": "In our r²SCAN tests on four faces of Fe and Ni, work functions were 0.25 to 1.0 eV too low, and Fe's mean surface energy matched measurement; other magnets' are untested."}, "notes": ["The slab was started in the crystal's magnetic order, and no other was tried at the face.", "The surface stress is rough: in our test on one face of a metal, it went from 0.8 to 1.9 N/m with the mesh and the thickness.", "The moments are sizes, for each element's outermost atoms, however deep those lie. Each is within a sphere whose radius is about 0.4 of its atom's shortest bond, so a change in that bond at the face changes the value by that alone.", "The cut breaks 11.8 Cr–Se (2.45 to 2.58 Å) bonds per nm², for the two new faces together.", "The slab's two sides differ, so its energy and stress are their means, and any pair of numbers is in the order of the terminations.", "The slab is bare and stoichiometric. A learned potential (PET-OMat) chose its cut and starting positions, from which r²SCAN relaxed it, with its middle held. A reconstruction may have been missed, and no other thickness was tried.", "The remaining notes are on the crystal's structure and ground state.", "Without a U, r²SCAN can turn an insulating sulfide or selenide with moments into a metal, as r²SCAN did GaV₄S₈ in our tests, though most such metals had no gap in HSE06 either.", "r²SCAN can give a metal moments that are too large, or that the real one lacks, and can choose the wrong order.", "r²SCAN's large moments on Cr made several metals' volumes over 5% too large in our tests."], "structure": {"cell": {"a": 11.695, "b": 7.244, "c": 8.51, "beta": 132.38}, "sites": [["Cr", "2a", 0, 0, 0], ["Cr", "4h", 0, 0.2702, 0.5], ["Cr", "4i", 0.2693, 0, 0.0095], ["Se", "4i", 0.0225, 0, 0.3226], ["Se", "4i", 0.4549, 0, 0.6672], ["Se", "8j", 0.2127, 0.241, 0.1694]], "relaxed_in": "r²SCAN", "starting_structure": "a calculated one from the Materials Project", "slab": {"atoms": 26, "thickness_A": 12.6, "surface_cell": {"a": 6.88, "b": 6.88, "gamma": 116.4}}}, "values": {"mean_surface_energy_J_per_m2": 0.7, "work_function_eV": [5.52, 5.79], "mean_tensile_surface_stress_averaged_over_directions_N_per_m": 0.3, "outer_atoms_move_out_from_slab_middle_A": [{"Se": 0.0}, {"Se": 0.09}], "moment_within_spheres_of_topmost_atoms_μB": [{"Cr": 3.02}, {"Cr": 2.69}], "their_moment_within_spheres_in_the_crystal_μB": [{"Cr": 2.93}, {"Cr": 2.84}]}, "ground_state": {"method": "r²SCAN", "program": "dft", "energy_above_hull_meV_per_atom": 4, "magnetic_order": "ferromagnetic"}, "run_times": {"this_property": ["The learned potential PET-OMat, first guess at the structure, which DFT may not use (13 atoms): 8 s on 4 vCPUs (Intel Xeon).", "The learned potential PET-OMat, screening and relaxations of candidate slabs, 3 runs (at most 96 atoms): from 74 s (1 face) to 3.2 min (14 faces) on 16 vCPUs, summing to 6.0 min.", "r²SCAN relaxation in a fixed cell, 4 runs (spin-polarised, cell with vacuum): from 76 s (26 atoms, 30 k-points, 5 steps) to 2.6 min (52 atoms, 15 k-points, 4 steps) on 16 vCPUs, summing to 7.2 min.", "r²SCAN single point, 8 runs (spin-polarised): from 51 s (13 atoms, 768 k-points) to 4.2 min (26 atoms, 480 k-points) on 16 vCPUs (AMD EPYC), summing to 17 min.", "Together these used 8.0 vCPU-hours.", "These runs were for 4 cuts of its faces together."]}}